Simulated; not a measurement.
{"material": "HfO2 with Y on 6.25% of the cation sites and F on 3.12% of the anion sites, stress-free", "wanted": "its permittivity, stiffness and piezoelectric constants", "series": ["Fluorite oxides with 2 Y on cation sites and 2 F on anion sites, in a cell of 32 formula units, stress-free: the host changes", "HfO2 with 2 X on cation sites and 2 F on anion sites, in a cell of 32 formula units, stress-free: the element X changes", "HfO2 with n Y on cation sites and n F on anion sites, in a cell of 32 formula units, stress-free: the number n changes", "HfO2 with 2 Y on cation sites and 2 X on anion sites, in a cell of 32 formula units, stress-free: the element X changes"], "method": "Plane-wave PAW DFT in our DFT code, at 0 K, in a neutral periodic cell of 32 formula units, Hf30Y2O62F2, with a smooth cutoff centred at 570 eV (510 in HSE06). Structures were searched with the learned potential PET-MAD, and relaxed on the forces of r²SCAN+rVV10. The cations are in one fixed quasi-random arrangement. Vacancies and guest anions are on the lowest sites that a search of each stress-free phase found. The search for the tetragonal phase leans against forms in which Hf and Zr lose their eighth bond, so such a form can lie lower. The cell's edges are relaxed and its angles held, but for the monoclinic one. Values in r²SCAN, PBEsol, LDA and HSE06 are each relaxed again in that functional, on its own lattice. Gaps are between the last filled and the first empty level on four k-points that include Γ, after a search for lower electronic states. Optical permittivities and Born charges are by perturbation theory, on k-points that our DFT code refines. The ions' harmonic response, the stiffness and the Berry phases are by finite differences on the k-point (¼, ¼, ¼), and in HSE06 on those four points.", "definitions": "Permittivities are relative and at fixed strain, stiffnesses are at fixed field, and piezoelectric constants are the proper ones. All are those of one domain, with no part from moving walls, hopping defects or a change of phase. Axes 1, 2 and 3 are x, y and z, which lie along or near each cell's a, b and c. In the polar phase a is the long axis, and c points along the polarisation as counted from the fluorite structure. The tetragonal phase has a cell like the fluorite's, and its fourfold axis is that of its largest shift, which is usually a. d33f is along c, with the plane across it clamped. A mean is a third of the trace. The effective polar frequency is that at which one vibration with all the Born charges' strength would give the ions' part of the permittivity. The shifts are means along axis 3, for a field or a strain along it, and linearity is tested only there. Coordinations are Hoppe's effective ones.", "known_errors": ["Mean errors of r²SCAN+rVV10 against measurements at room temperature, with marks that were set beforehand: monoclinic and polar fluorites' static permittivity, 17% on 4 values (mark 25%); bulk yttria-stabilised zirconia's static permittivity, 21% on 4 values (mark 20%) and 44% on 1 change with doping, which misses; doped tetragonal and cubic films' static permittivity, 41% on 6 values (mark 25%), which misses; yttria-stabilised zirconia's optical permittivity, 9% on 1 value (mark 10%).", "For HfO2 and its alloys alone, the sizes were off by these amounts: static permittivity −31 to +145% (8 values).", "For ZrO2 and its alloys alone, the sizes were off by these amounts: static permittivity −11 to +27% (6 values); optical permittivity +9% (1 value).", "Laboratories differ by up to about half on these permittivities. Stiffnesses, piezoelectric constants, strained films and uncompensated vacancies weren't checked against measurements.", "Against denser k-meshes, in one or two doped cells, the semilocal permittivities, stiffnesses and e33 moved by 0.2% at most, and the shears' e by under 2%, but the one k-point splits tetragonal HfO2's two equal principal values by up to 6%.", "In 16 polar cells VASP, along our DFT code's patterns of shifts, differed on average by 2.9% in the ions' part of ε33, 3.7% in e33 and 0.6% in C33.", "In 3 doped hafnias, the standard deviation between two or three quasi-random arrangements was 0 to 2% in the monoclinic phase's mean static permittivity, 1 to 5% in the polar one's, 18 to 39% in the tetragonal one's and 7 to 43% in e33.", "In 5 doped zirconias, the standard deviation between two or three quasi-random arrangements was 0 to 1% in the monoclinic phase's mean static permittivity, 1 to 10% in the polar one's, 2 to 7% in the tetragonal one's and 3 to 32% in e33."], "doubts": ["Some of these results are doubtful; see the notes after them."], "phases": {"polar orthorhombic (Pca2₁)": {"mean_static_permittivity": {"r²SCAN+rVV10": 20.6, "r²SCAN": 21.3, "PBEsol": 21.9, "LDA": 20.7, "HSE06": 20.5}, "static_permittivity_11_22_33": {"r²SCAN+rVV10": [18.4, 22.0, 21.4], "r²SCAN": [18.8, 22.9, 22.1], "PBEsol": [19.5, 23.8, 22.3], "LDA": [18.6, 22.6, 21.0], "HSE06": [18.1, 21.9, 21.5]}, "mean_optical_permittivity": {"r²SCAN+rVV10": 4.63, "r²SCAN": 4.6, "PBEsol": 5.02, "LDA": 5.04, "HSE06": 4.32}, "e33_C_per_m2": {"r²SCAN+rVV10": -1.37, "r²SCAN": -1.25, "PBEsol": -1.29, "LDA": -1.42, "HSE06": -1.25}, "e31_C_per_m2": {"r²SCAN+rVV10": -1.5, "r²SCAN": -1.77, "PBEsol": -1.49, "LDA": -1.21, "HSE06": -1.8}, "e32_C_per_m2": {"r²SCAN+rVV10": -1.41, "r²SCAN": -1.42, "PBEsol": -1.37, "LDA": -1.32, "HSE06": -1.38}, "e15_C_per_m2": {"r²SCAN+rVV10": -0.24, "r²SCAN": -0.3, "PBEsol": -0.24, "LDA": -0.16, "HSE06": -0.32}, "e24_C_per_m2": {"r²SCAN+rVV10": 0.62, "r²SCAN": 0.6, "PBEsol": 0.65, "LDA": 0.68, "HSE06": 0.51}, "d33_pm_per_V": {"r²SCAN+rVV10": -2.1, "r²SCAN": -1.6, "PBEsol": -2.0, "LDA": -2.5, "HSE06": -1.6}, "d31_pm_per_V": {"r²SCAN+rVV10": -2.5, "r²SCAN": -3.6, "PBEsol": -2.6, "LDA": -1.4, "HSE06": -3.9}, "d32_pm_per_V": {"r²SCAN+rVV10": -1.9, "r²SCAN": -1.7, "PBEsol": -1.9, "LDA": -1.8, "HSE06": -1.5}, "d15_pm_per_V": {"r²SCAN+rVV10": -2.5, "r²SCAN": -3.4, "PBEsol": -2.7, "LDA": -1.7, "HSE06": -3.7}, "d24_pm_per_V": {"r²SCAN+rVV10": 6.5, "r²SCAN": 6.5, "PBEsol": 7.4, "LDA": 7.4, "HSE06": 5.4}, "d33f_pm_per_V": {"r²SCAN+rVV10": -3.48, "r²SCAN": -3.16, "PBEsol": -3.41, "LDA": -3.62, "HSE06": -3.13}, "C11_C22_C33_GPa": {"r²SCAN+rVV10": [393, 404, 395], "r²SCAN": [370, 402, 397], "PBEsol": [375, 386, 379], "LDA": [413, 405, 393], "HSE06": [363, 408, 402]}, "C23_C13_C12_GPa": {"r²SCAN+rVV10": [133, 116, 153], "r²SCAN": [131, 107, 142], "PBEsol": [130, 115, 148], "LDA": [139, 132, 168], "HSE06": [131, 103, 139]}, "C44_C55_C66_GPa": {"r²SCAN+rVV10": [95, 94, 133], "r²SCAN": [93, 87, 128], "PBEsol": [88, 87, 125], "LDA": [93, 96, 135], "HSE06": [96, 86, 127]}, "Hill_bulk_and_shear_moduli_GPa": {"r²SCAN+rVV10": [222, 115], "r²SCAN": [214, 112], "PBEsol": [214, 108], "LDA": [232, 115], "HSE06": [213, 113]}, "gap_eV": {"r²SCAN+rVV10": 4.95, "r²SCAN": 4.96, "PBEsol": 4.36, "LDA": 4.34, "HSE06": 6.11}, "lattice_constants_A": {"r²SCAN+rVV10": [5.249, 5.038, 5.07], "r²SCAN": [5.266, 5.049, 5.086], "PBEsol": [5.246, 5.036, 5.068], "LDA": [5.198, 4.995, 5.023], "HSE06": [5.264, 5.052, 5.088]}, "what_explains_them_in_r²SCAN+rVV10": {"volume_per_cation_site_A3": 33.52, "density_g_per_cm3": 10.16, "by_element": {"Y": {"coordination": 6.9, "bond_A": 2.249, "bader_charge_e": 2.26, "mean_born_charge_e": 3.96, "shift_against_O_pm_per_MV_per_cm": 0.82, "shift_against_O_pm_per_percent_of_strain": -1.63}, "Hf": {"coordination": 6.8, "bond_A": 2.132, "bader_charge_e": 2.73, "mean_born_charge_e": 5.17, "shift_against_O_pm_per_MV_per_cm": 0.68, "shift_against_O_pm_per_percent_of_strain": -0.95}, "O": {"coordination": 3.4, "bond_A": 2.134, "bader_charge_e": -1.37, "mean_born_charge_e": -2.58}, "F": {"coordination": 3.0, "bond_A": 2.203, "bader_charge_e": -0.82, "mean_born_charge_e": -1.55, "shift_against_O_pm_per_MV_per_cm": -0.51, "shift_against_O_pm_per_percent_of_strain": 1.61}}, "largest_shear_stress_that_the_held_shape_leaves_GPa": 0.8, "anions'_mean_polar_shift_A": 0.283, "vacancies'_and_guest_anions'_sites": [{"what": "F", "bonded_sites": ["Hf", "Hf", "Y"], "nearest_dopant_A": 2.0}, {"what": "F", "bonded_sites": ["Hf", "Hf", "Y"], "nearest_dopant_A": 2.0}], "effective_polar_frequency_per_cm": 307, "ions'_part_of_the_permittivity_33": {"linear": 16.8, "between fields of ±1 MV/cm": 16.8}, "with_the_ions_clamped": {"e33_C_per_m2": 0.58, "C33_GPa": 441}, "ions'_part_of_e33_C_per_m2": {"linear": -1.95, "between strains of ±0.5%": -1.95}}}, "tetragonal (P4₂/nmc)": {"mean_static_permittivity": {"r²SCAN+rVV10": 37.1, "r²SCAN": 32.9, "PBEsol": 33.5, "LDA": 45.5, "HSE06": 30.8}, "static_permittivity's_principal_values": {"r²SCAN+rVV10": [19.3, 36.4, 55.5], "r²SCAN": [19.5, 35.4, 43.8], "PBEsol": [21.0, 36.0, 43.6], "LDA": [19.7, 56.8, 59.9], "HSE06": [19.4, 32.8, 40.2]}, "mean_optical_permittivity": {"r²SCAN+rVV10": 4.63, "r²SCAN": 4.6, "PBEsol": 5.02, "LDA": 5.09, "HSE06": 4.33}, "gap_eV": {"r²SCAN+rVV10": 5.06, "r²SCAN": 5.02, "PBEsol": 4.43, "LDA": 4.43, "HSE06": 6.19}, "lattice_constants_A": {"r²SCAN+rVV10": [5.183, 5.075, 5.081], "r²SCAN": [5.208, 5.099, 5.099], "PBEsol": [5.179, 5.086, 5.086], "LDA": [5.113, 5.026, 5.035], "HSE06": [5.201, 5.1, 5.099]}, "share_of_Hf_and_Zr_with_eight_bonds_of_those_that_vacancies_allow": {"r²SCAN+rVV10": 0.5, "r²SCAN": 0.4, "PBEsol": 0.43, "LDA": 0.9, "HSE06": 0.4}, "no_value": {"r²SCAN+rVV10": "It's unstable against some strain, so nothing that rests on its stiffness is given."}, "what_explains_them_in_r²SCAN+rVV10": {"volume_per_cation_site_A3": 33.41, "density_g_per_cm3": 10.192, "by_element": {"Y": {"coordination": 7.5, "bond_A": 2.3, "bader_charge_e": 2.27, "mean_born_charge_e": 3.97, "shift_against_O_pm_per_MV_per_cm": 0.97}, "Hf": {"coordination": 6.6, "bond_A": 2.129, "bader_charge_e": 2.74, "mean_born_charge_e": 5.21, "shift_against_O_pm_per_MV_per_cm": 1.59}, "O": {"coordination": 3.3, "bond_A": 2.136, "bader_charge_e": -1.37, "mean_born_charge_e": -2.6}, "F": {"coordination": 2.5, "bond_A": 2.176, "bader_charge_e": -0.81, "mean_born_charge_e": -1.56, "shift_against_O_pm_per_MV_per_cm": -1.1}}, "largest_shear_stress_that_the_held_shape_leaves_GPa": 0.9, "anions'_mean_tetragonal_shift_along_a_b_c_A": [0.27, 0.01, 0.06], "vacancies'_and_guest_anions'_sites": [{"what": "F", "bonded_sites": ["Hf", "Hf", "Hf", "Y"], "nearest_dopant_A": 2.1}, {"what": "F", "bonded_sites": ["Hf", "Hf", "Hf", "Hf"], "nearest_dopant_A": 4.0}], "effective_polar_frequency_per_cm": 216, "ions'_part_of_the_permittivity_33": {"linear": 37.2, "between fields of ±1 MV/cm": 38.3}}}, "monoclinic (P2₁/c)": {"mean_static_permittivity": {"r²SCAN+rVV10": 17.0, "r²SCAN": 17.4, "PBEsol": 17.9, "LDA": 17.1, "HSE06": 16.8}, "static_permittivity's_principal_values": {"r²SCAN+rVV10": [14.1, 17.8, 19.0], "r²SCAN": [14.5, 18.1, 19.5], "PBEsol": [14.9, 18.6, 20.2], "LDA": [14.1, 17.9, 19.3], "HSE06": [14.2, 17.4, 18.7]}, "mean_optical_permittivity": {"r²SCAN+rVV10": 4.48, "r²SCAN": 4.45, "PBEsol": 4.84, "LDA": 4.87, "HSE06": 4.18}, "Hill_bulk_and_shear_moduli_GPa": {"r²SCAN+rVV10": [191, 99]}, "gap_eV": {"r²SCAN+rVV10": 4.65, "r²SCAN": 4.67, "PBEsol": 4.05, "LDA": 4.02, "HSE06": 5.82}, "lattice_constants_A": {"r²SCAN+rVV10": [5.289, 5.119, 5.192], "r²SCAN": [5.32, 5.142, 5.19], "PBEsol": [5.296, 5.125, 5.185], "LDA": [5.24, 5.076, 5.15], "HSE06": [5.326, 5.153, 5.184]}, "what_explains_them_in_r²SCAN+rVV10": {"angles_deg": [90.0, 90.0, 99.2], "volume_per_cation_site_A3": 34.7, "density_g_per_cm3": 9.815, "by_element": {"Y": {"coordination": 6.9, "bond_A": 2.239, "bader_charge_e": 2.25, "mean_born_charge_e": 3.92, "shift_against_O_pm_per_MV_per_cm": 0.44}, "Hf": {"coordination": 6.7, "bond_A": 2.127, "bader_charge_e": 2.72, "mean_born_charge_e": 5.11, "shift_against_O_pm_per_MV_per_cm": 0.51}, "O": {"coordination": 3.4, "bond_A": 2.132, "bader_charge_e": -1.36, "mean_born_charge_e": -2.55}, "F": {"coordination": 2.9, "bond_A": 2.182, "bader_charge_e": -0.81, "mean_born_charge_e": -1.52, "shift_against_O_pm_per_MV_per_cm": -0.09}}, "vacancies'_and_guest_anions'_sites": [{"what": "F", "bonded_sites": ["Hf", "Hf", "Y"], "nearest_dopant_A": 2.0}, {"what": "F", "bonded_sites": ["Hf", "Hf", "Y"], "nearest_dopant_A": 2.0}], "effective_polar_frequency_per_cm": 342, "ions'_part_of_the_permittivity_33": {"linear": 13.2, "between fields of ±1 MV/cm": 13.3}}}}, "changes": {"from": "HfO2, stress-free", "the polar phase's mean static permittivity": {"r²SCAN+rVV10": -0.3, "r²SCAN": -0.3, "PBEsol": -0.4, "LDA": -0.4, "HSE06": -0.3, "methods_agree_on_the_sign": "yes"}, "the polar phase's e33, in C/m²": {"r²SCAN+rVV10": 0.03, "r²SCAN": 0.02, "PBEsol": 0.05, "LDA": 0.05, "HSE06": 0.05, "methods_agree_on_the_sign": "yes"}, "the polar phase's d33 with its plane clamped, in pm/V": {"r²SCAN+rVV10": -0.06, "r²SCAN": -0.06, "PBEsol": 0.01, "LDA": 0.02, "HSE06": -0.02, "methods_agree_on_the_sign": "too close to tell"}, "the tetragonal phase's mean static permittivity": {"r²SCAN+rVV10": -42.5, "r²SCAN": -89.2, "PBEsol": -51.9, "LDA": -10.7, "HSE06": -50.5, "methods_agree_on_the_sign": "yes"}, "the monoclinic phase's mean static permittivity": {"r²SCAN+rVV10": -0.3, "r²SCAN": -0.2, "PBEsol": -0.3, "LDA": -0.4, "HSE06": -0.2, "methods_agree_on_the_sign": "too close to tell"}}, "r²SCAN+rVV10_structure_of_the_polar_phase": {"cell_A": [[10.499, 0.0, 0.0], [0.0, 10.075, 0.0], [0.0, 0.0, 10.14]], "fractional_positions": {"Y": "0.9834 0.9868 0.9940; 0.7667 0.4838 0.7472", "Hf": "0.9837 0.9901 0.5014; 0.0168 0.7551 0.7487; 0.0174 0.7582 0.2500; 0.9846 0.4906 0.9993; 0.9830 0.4920 0.5003; 0.0166 0.2579 0.7490; 0.0135 0.2664 0.2601; 0.7651 0.9897 0.7468; 0.7677 0.9931 0.2523; 0.7354 0.7654 0.0106; 0.7342 0.7587 0.4979; 0.7666 0.4927 0.2488; 0.7334 0.2575 0.0006; 0.7323 0.2557 0.4986; 0.4823 0.9925 0.0000; 0.4827 0.9909 0.4988; 0.5077 0.7640 0.7477; 0.5153 0.7596 0.2499; 0.4866 0.4924 0.0011; 0.4852 0.4892 0.5010; 0.5163 0.2561 0.7492; 0.5167 0.2586 0.2500; 0.2623 0.9908 0.7510; 0.2655 0.9911 0.2509; 0.2340 0.7569 0.9997; 0.2330 0.7577 0.4991; 0.2673 0.4911 0.7484; 0.2679 0.4923 0.2506; 0.2421 0.2660 0.9985; 0.2345 0.2574 0.4996", "O": "0.8592 0.8488 0.8717; 0.8829 0.8516 0.6243; 0.8685 0.8560 0.3762; 0.8761 0.8473 0.1309; 0.9398 0.5898 0.8233; 0.8200 0.5910 0.5567; 0.9365 0.5870 0.3145; 0.8133 0.5871 0.0634; 0.8759 0.3421 0.8806; 0.8859 0.3485 0.6200; 0.8664 0.3553 0.3752; 0.8860 0.3567 0.1281; 0.9314 0.0858 0.7996; 0.8122 0.0835 0.5613; 0.9357 0.0912 0.3180; 0.8122 0.0937 0.0762; 0.6131 0.8905 0.8770; 0.6309 0.8905 0.6261; 0.6158 0.8940 0.3761; 0.6314 0.8990 0.1278; 0.5708 0.6550 0.5767; 0.6845 0.6627 0.3157; 0.5675 0.6618 0.0688; 0.6119 0.3886 0.8782; 0.6268 0.3850 0.6191; 0.6176 0.3958 0.3729; 0.6348 0.3944 0.1254; 0.6822 0.1569 0.8206; 0.5666 0.1539 0.5713; 0.6815 0.1604 0.3198; 0.5621 0.1611 0.0698; 0.3653 0.8557 0.8742; 0.3813 0.8551 0.6242; 0.3662 0.8543 0.3745; 0.3845 0.8568 0.1240; 0.4399 0.5900 0.8199; 0.3192 0.5903 0.5700; 0.4352 0.5901 0.3201; 0.3177 0.5889 0.0704; 0.3673 0.3565 0.8741; 0.3824 0.3530 0.6245; 0.3671 0.3553 0.3742; 0.3858 0.3567 0.1244; 0.4298 0.0897 0.8204; 0.3153 0.0890 0.5705; 0.4327 0.0901 0.3206; 0.3102 0.0912 0.0699; 0.1215 0.8847 0.8689; 0.1331 0.8943 0.6226; 0.1168 0.8947 0.3753; 0.1377 0.8898 0.1281; 0.1877 0.6565 0.8190; 0.0691 0.6583 0.5700; 0.1844 0.6591 0.3209; 0.0674 0.6590 0.0702; 0.1207 0.3937 0.8770; 0.1346 0.3933 0.6264; 0.1178 0.3965 0.3777; 0.1358 0.3910 0.1274; 0.1779 0.1547 0.8300; 0.0682 0.1598 0.5665; 0.1825 0.1617 0.3166", "F": "0.6815 0.6669 0.8247; 0.0655 0.1701 0.0746"}}, "notes_on_the_results": {"doubts": ["In r²SCAN+rVV10, r²SCAN, PBEsol and HSE06 the tetragonal cell has distorted with the cell's own period, and only 40 to 50% of the Hf and Zr that could have eight bonds keep them. That can halve its permittivity. The other methods are in a less distorted form.", "In r²SCAN+rVV10 the tetragonal cell would deform if it were wholly free, so its permittivity is only that of a held cell. The other methods weren't tested for that.", "The tetragonal phase's atoms moved further after its cell was relaxed, which leaves a stress of 1.1 GPa in r²SCAN+rVV10."]}, "run_times": ["one phase's search with PET-MAD, and its r²SCAN+rVV10 relaxations in our DFT code, 6 runs (96 atoms): 690 to 5,947 s each on 8 vCPUs (AMD EPYC, Intel Xeon).", "r²SCAN+rVV10 relaxations and responses to fields and strains, for 3 phases, in our DFT code (96 atoms): 8,422 s on 16 vCPUs (Intel Xeon).", "the phases relaxed again in r²SCAN, in our DFT code, with steps from PET-MAD (96 atoms): 277 s on 8 vCPUs (Intel Xeon).", "r²SCAN relaxations and responses to fields and strains, for 3 phases, in our DFT code (96 atoms): 1,798 s on 16 vCPUs (AMD EPYC 9R45).", "the phases relaxed again in PBEsol, in our DFT code, with steps from PET-MAD (96 atoms): 168 s on 8 vCPUs (AMD EPYC).", "PBEsol relaxations and responses to fields and strains, for 3 phases, in our DFT code (96 atoms): 2,121 s on 16 vCPUs (Intel Xeon 6975P-C).", "the phases relaxed again in LDA, in our DFT code, with steps from PET-MAD (96 atoms): 270 s on 8 vCPUs (Intel Xeon).", "LDA relaxations and responses to fields and strains, for 3 phases, in our DFT code (96 atoms): 2,539 s on 16 vCPUs (AMD EPYC 9755).", "HSE06 relaxations and responses to fields and strains, for 3 phases, in our DFT code (96 atoms): 47,328 s on 16 vCPUs (Intel Xeon)."]}